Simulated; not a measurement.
{"formula": "TlNO3", "space_group": "Pnma", "property": "effective masses", "method": {"name": "r²SCAN without spin–orbit coupling or phonons, as the bare bands' conductivity masses, averaged over each edge's carriers at 300 K", "program": "The DFT code and BoltzTraP2 26.3.1"}, "notes": ["A carrier's mass is the harmonic mean over directions.", "The distance to the next band is the least at one k-point, among the states within 0.1 eV of the edge.", "Spin–orbit coupling on its heavy atoms can change the masses markedly.", "Coordinates of k are in the reciprocal axes of the conventional cell.", "The remaining notes are on the crystal's structure and ground state.", "The gap in r²SCAN is typically 20 to 30% too narrow, by our tests."], "caution": "Some of these results are doubtful; see the notes after them.", "structure": {"cell": {"a": 12.215, "b": 7.941, "c": 6.21}, "sites": [["Tl", "8d", 0.1261, 0.0047, 0.2094], ["N", "4c", 0.109, 0.25, 0.7367], ["N", "4c", 0.3608, 0.25, 0.1641], ["O", "4c", 0.0384, 0.25, 0.8866], ["O", "4c", 0.2917, 0.25, 0.011], ["O", "4c", 0.3265, 0.25, 0.3529], ["O", "4c", 0.4604, 0.25, 0.1201], ["O", "8d", 0.1428, 0.1128, 0.6655]], "relaxed_in": "r²SCAN", "starting_structure": "a measured one from the Crystallography Open Database"}, "values": {"electron_mass_mₑ": 3.4, "electron_masses_by_direction_mₑ": {"along a": 3.2, "along b": 3.5, "along c": 3.7}, "electron_density_of_states_mass_mₑ": 6.9, "effective_density_of_conduction_states_at_300_K_per_cm3": 4.5e+20, "conduction_bottom_at": "near k = (0, 0.4, 0.39)", "distance_to_the_next_conduction_band_eV": 0.0, "hole_mass_mₑ": 3.8, "hole_masses_by_direction_mₑ": {"along b": 2.0, "along c": 5.5, "along a": 8.1}, "hole_density_of_states_mass_mₑ": 4.1, "effective_density_of_valence_states_at_300_K_per_cm3": 2.1e+20, "valence_top_at": "Γ", "distance_to_the_next_valence_band_eV": 0.0}, "ground_state": {"method": "r²SCAN", "program": "dft", "energy_above_hull_meV_per_atom": 0, "magnetic_order": "none"}, "notes_on_the_results": {"notes": ["With spin–orbit coupling the conduction bottom is at Γ, so the electrons' masses may differ from these."], "on_the_method": {"known_error": "We have no test on bands as narrow as its electrons' and holes', whose masses depend strongly on the functional, and whose real carriers often hop as small polarons."}}, "run_times": {"this_property": ["r²SCAN single point with band energies, 6 runs (40 atoms, 18 k-points): from 14 s (bands at 26 k-points) to 72 s (bands at 320 k-points) on 16 vCPUs (AMD EPYC), summing to 4.6 min.", "r²SCAN single point with band energies (40 atoms, 18 k-points, bands at 1 k-point): 17 s on 4 vCPUs (AMD EPYC).", "BoltzTraP2, band interpolation and Boltzmann transport (40 atoms, 16 bands, 506 irreducible k-points): 15 s on 4 vCPUs (AMD EPYC).", "Together these used 75 vCPU-minutes."]}}